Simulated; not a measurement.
{"formula": "Y5MgAu4", "space_group": "P4/mmm", "property": "relaxed structure and formation energy", "method": {"name": "r²SCAN", "program": "our DFT code", "known_error": "On alloys and other crystals with few anions or none in our tests, it missed measured formation enthalpies by 0.05 eV per atom and volumes by 1.5% on average. Its competing phases and elements may have used any of our builds. Put on one zero, their energies agreed within 0.13 meV per atom in nine of ten, but about one magnetic run in fifty ended in another state."}, "notes": ["A learned potential took the relaxation's first steps, and DFT finished it. No distortion of lower symmetry was looked for, except any that an order of spins or orbitals brings, so the crystal may be unstable against one.", "The values with spin–orbit coupling rest on a further run, with no atom moved. All the others leave it out. In our tests on six compounds, our DFT code and VASP differed by 0.01 eV per atom on average in the coupling's effect on the formation energy.", "The hull is built from a list of measured and predicted phases of these elements, in the same method. Most of those were relaxed by a learned potential and then loosely by DFT, which in a few left the potential's cell as it was.", "In our tests the cohesive energies of 22 transition metals missed by 0.4 eV per atom on average, and a compound carries its elements' errors in proportion.", "The states at the Fermi level are averaged over about 0.1 eV.", "A label such as Y1 counts that element's sites, in the structure's order.", "The formation energy is relative to hcp Y (ferromagnetic in r²SCAN, unlike the real metal; the moments lower that metal by about 40 meV per Y atom), hcp Mg and fcc Au.", "Our list of phases has no other structure of this formula, so none was compared."], "structure": {"cell": {"a": 3.618, "c": 18.327}, "sites": [["Y", "1a", 0, 0, 0], ["Y", "2g", 0, 0, 0.1929], ["Y", "2g", 0, 0, 0.3844], ["Mg", "1d", 0.5, 0.5, 0.5], ["Au", "2h", 0.5, 0.5, 0.0968], ["Au", "2h", 0.5, 0.5, 0.2954]], "relaxed_in": "r²SCAN", "before_relaxation": {"source": "a calculated one from the Alexandria database", "space_group": "P4/mmm", "cell": {"a": 3.626, "c": 18.395}, "sites": [["Y", "1a", 0, 0, 0], ["Y", "2g", 0, 0, 0.1959], ["Y", "2g", 0, 0, 0.3896], ["Mg", "1d", 0.5, 0.5, 0.5], ["Au", "2h", 0.5, 0.5, 0.098], ["Au", "2h", 0.5, 0.5, 0.2976]]}}, "values": {"formation_energy_eV_per_atom": -0.755, "energy_above_hull_meV_per_atom": 62, "cohesive_energy_eV_per_atom": 4.36, "band_gap_eV": 0.0, "states_at_fermi_level_per_eV_per_atom": 0.62, "unenhanced_sommerfeld_coefficient_mJ_per_K2_per_mol_of_atoms": 1.47, "density_g_per_cm3": 8.7, "volume_Å3_per_atom": 23.99, "magnetic_order": "none", "formation_energy_with_spin_orbit_eV_per_atom": -0.778, "band_gap_with_spin_orbit_eV": 0.0, "states_at_fermi_level_with_spin_orbit_per_eV_per_atom": 0.63, "dimensions_of_bonding": 3, "is_polar": false, "nearest_neighbours_Å": {"Y–Au": 3.03, "Y–Mg": 3.32}, "neighbours": {"Y1": "8 Au at 3.11 Å and 6 Y (2 at 3.54 and 4 at 3.62 Å)", "Y2": "8 Au (4 at 3.11 and 4 at 3.17 Å) and 6 Y (1 at 3.51, 1 at 3.54 and 4 at 3.62 Å)", "Y3": "4 Au at 3.03 Å, 4 Mg at 3.32 Å and 5 Y (1 at 3.51 and 4 at 3.62 Å)", "Mg": "8 Y at 3.32 Å and 4 Mg at 3.62 Å", "Au1": "8 Y at 3.11 Å and 6 Au (1 at 3.55, 4 at 3.62 and 1 at 3.64 Å)", "Au2": "8 Y (4 at 3.03 and 4 at 3.17 Å) and 5 Au (4 at 3.62 and 1 at 3.64 Å)"}, "shortest_distances_of_other_pairs_Å": {"Mg–Au": 3.75}, "lowest_mixture_of_other_formulas": [{"formula": "YAu", "space_group": "Cmcm", "share_of_atoms": 0.4, "formation_energy_eV_per_atom": -0.957, "structure_is_from": "the Materials Project"}, {"formula": "Y2Au", "space_group": "Pnma", "share_of_atoms": 0.3, "formation_energy_eV_per_atom": -0.709, "structure_is_from": "the Materials Project"}, {"formula": "YMgAu", "space_group": "P-62m", "share_of_atoms": 0.3, "formation_energy_eV_per_atom": -0.738, "structure_is_from": "the Materials Project"}], "energy_above_that_mixture_meV_per_atom": 62}, "notes_on_the_results": {"notes": ["No lower state came from starting with parallel or opposed spins."]}, "run_times": {"relaxation_and_ground_state": ["The learned potential PET-MAD, first guess at the structure, which DFT may not use (10 atoms): 15 s on 4 vCPUs (AMD EPYC).", "Our DFT code, r²SCAN single point, 11 runs: from 7 s (10 atoms, 128 k-points, light settings) to 42 s (20 atoms, 64 k-points, spin-polarised, light settings) on 4 vCPUs, summing to 3.9 min.", "Our DFT code, r²SCAN relaxation (10 atoms, 162 k-points, 4 steps): 9 s on 16 vCPUs (Intel Xeon).", "Our DFT code, r²SCAN single point with band energies (10 atoms, 256 k-points, bands at 124 k-points): 13 s on 16 vCPUs (AMD EPYC).", "Our DFT code, r²SCAN single point with density of states (10 atoms, 98 k-points, 784-point k-mesh for the density of states): 23 s on 4 vCPUs (Intel Xeon).", "Our DFT code, r²SCAN+SOC single point with density of states (10 atoms, 98 k-points, 784-point k-mesh for the density of states): 22 s on 16 vCPUs (AMD EPYC).", "Together these used 30 vCPU-minutes."]}}